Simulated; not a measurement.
{"material": "amorphous Hf₀.₆Sc₀.₄O₁.₈ on 4H-SiC", "family": "amorphous insulators on GaN and silicon carbide", "design": {"channel": "4H-SiC", "host": "Hf", "guest": "Sc", "share": 0.4, "nitrogen": 0}, "what": "one periodic stack of amorphous Hf₀.₆Sc₀.₄O₁.₈ and 4H-SiC(0001), with two interfaces", "formula": "Hf21Sc14C120H24O75Si120", "method": "Quenched from the melt with the learned potential PET-MAD, and partly relaxed in r²SCAN with the channel's inner planes held. The barriers use this stack's line-up, HSE06 edges for the channel, and dielectric-dependent PBE0 edges for the vibrating glass. The channel is two mirrored halves, whose backs are capped with hydrogen and face each other across a gap.", "check_against_measurements": {"summary": "Barriers for holes were compared with 18 photoemission values from three groups, mostly of simple oxides on GaN. A change of insulator within one group's values was 0.63 eV off, against 1.03 eV for predicting no change, but among the metal oxides alone it was hardly better than predicting no change. Barriers for electrons failed the same check (1.6 eV off, no better than no change), and oxynitrides, the interface's own dipole and the other properties are unchecked.", "properties": {"barrier for holes": {"bar": "missed, with an error in a change of 0.63 eV, where 0.5 was allowed and predicting no change gives 1.03", "least_change_taken_as_resolved": "0.65 eV"}}, "failed": {"barrier for electrons": "an error in a change of 1.63 eV, against a bar of 0.50 and 1.60 for predicting no change"}}, "known_limit": "Against 12 measured cases on GaN and SiC, ten of this method's conduction edges were within about 0.8 eV, as often high as low. MgO's was about 3 eV too low, and that of an oxide of Al and Ti 1.5 eV too high. So a change in the barrier for electrons between insulators was no better than predicting none.", "caveats": ["By our own rule, a cell is partly crystallised if its cations' strongest Bragg peak is over half a perfect crystal's. Glassy ones have 0.15 to 0.4 of it, and some lie between.", "The hybrid's gaps of these glasses can miss those of real films by about 2 eV either way. Silica's is 9.9 eV against a measured 8.9 (Afanas'ev and Stesmans, 2000), and MgO's barriers on GaN are 2.3 eV for holes and 0.1 for electrons, against a measured 1.2 and 2.8 (Supardan and colleagues, 2019)."], "against_photoemission": "This very pair wasn't compared. In the check's HfO₂ on 4H-SiC, the insulator's conduction edge over the channel's valence edge is 0.23 eV above one group's measured value, and the barrier for holes is 0.57 eV above one group's measured value. This design may miss by another amount.", "quench_ps": 13.8, "partly_crystallised": false, "strongest_bragg_peak_of_the_cations": 0.278, "barriers_ev": {"electrons": 0.633, "holes": 2.306}, "r2scan_gap_at_one_k_point_ev": 2.696, "largest_force_left_ev_angstrom": 0.101, "structure_from_learned_potential": {"lattice_angstrom": [[9.228, 5.328, 0.0], [-9.228, 5.328, 0.0], [0.0, 0.0, 43.782]], "sites_fractional": [["Si", 0.9951, 0.4997, 0.6281], ["Si", 0.166, 0.8387, 0.6268], ["Si", 0.0004, 0.0012, 0.6264], ["Si", 0.1621, 0.3333, 0.6262], ["Si", 0.3303, 0.6628, 0.6283], ["Si", 0.3374, 0.1707, 0.6235], ["Si", 0.4992, 0.4994, 0.6251], ["Si", 0.6687, 0.8335, 0.6272], ["Si", 0.4942, 0.9965, 0.6268], ["Si", 0.6658, 0.3359, 0.626], ["Si", 0.834, 0.6687, 0.6249], ["Si", 0.8298, 0.1661, 0.6282], ["C", 0.1649, 0.6677, 0.614], ["C", 0.3324, 0.9998, 0.6109], ["C", 0.1654, 0.168, 0.6118], ["C", 0.3302, 0.4989, 0.6119], ["C", 0.4988, 0.8304, 0.6132], ["C", 0.5022, 0.3364, 0.6102], ["C", 0.6665, 0.6679, 0.6118], ["C", 0.8334, 0.0017, 0.6127], ["C", 0.6635, 0.165, 0.6131], ["C", 0.8337, 0.5019, 0.6114], ["C", 1.0, 0.8359, 0.6115], ["C", 0.9955, 0.3333, 0.6128], ["Si", 0.1663, 0.6667, 0.5695], ["Si", 0.3333, 0.9995, 0.5682], ["Si", 0.1659, 0.1669, 0.5685], ["Si", 0.3325, 0.4999, 0.5687], ["Si", 0.4996, 0.8324, 0.5693], ["Si", 0.5008, 0.3341, 0.5679], ["Si", 0.6666, 0.6671, 0.5685], ["Si", 0.8333, 0.0005, 0.569], ["Si", 0.6661, 0.1661, 0.5692], ["Si", 0.8338, 0.5003, 0.5685], ["Si", 0.0003, 0.8339, 0.5684], ["Si", 0.9988, 0.3333, 0.5691], ["C", 0.1667, 0.5, 0.5542], ["C", 0.3333, 0.8333, 0.5542], ["C", 0.1667, 1.0, 0.5542], ["C", 0.3333, 0.3333, 0.5542], ["C", 0.5, 0.6667, 0.5542], ["C", 0.5, 0.1667, 0.5542], ["C", 0.6667, 0.5, 0.5542], ["C", 0.8333, 0.8333, 0.5542], ["C", 0.6667, 1.0, 0.5542], ["C", 0.8333, 0.3333, 0.5542], ["C", 0.0, 0.6667, 0.5542], ["C", 0.0, 0.1667, 0.5542], ["Si", 0.1667, 0.5, 0.5109], ["Si", 0.3333, 0.8333, 0.5109], ["Si", 0.1667, 1.0, 0.5109], ["Si", 0.3333, 0.3333, 0.5109], ["Si", 0.5, 0.6667, 0.5109], ["Si", 0.5, 0.1667, 0.5109], ["Si", 0.6667, 0.5, 0.5109], ["Si", 0.8333, 0.8333, 0.5109], ["Si", 0.6667, 1.0, 0.5109], ["Si", 0.8333, 0.3333, 0.5109], ["Si", 0.0, 0.6667, 0.5109], ["Si", 0.0, 0.1667, 0.5109], ["C", 0.1667, 0.6667, 0.4965], ["C", 0.3333, 0.0, 0.4965], ["C", 0.1667, 0.1667, 0.4965], ["C", 0.3333, 0.5, 0.4965], ["C", 0.5, 0.8333, 0.4965], ["C", 0.5, 0.3333, 0.4965], ["C", 0.6667, 0.6667, 0.4965], ["C", 0.8333, 0.0, 0.4965], ["C", 0.6667, 0.1667, 0.4965], ["C", 0.8333, 0.5, 0.4965], ["C", 0.0, 0.8333, 0.4965], ["C", 0.0, 0.3333, 0.4965], ["Si", 0.1667, 0.6667, 0.4534], ["Si", 0.3333, 0.0, 0.4534], ["Si", 0.1667, 0.1667, 0.4534], ["Si", 0.3333, 0.5, 0.4534], ["Si", 0.5, 0.8333, 0.4534], ["Si", 0.5, 0.3333, 0.4534], ["Si", 0.6667, 0.6667, 0.4534], ["Si", 0.8333, 0.0, 0.4534], ["Si", 0.6667, 0.1667, 0.4534], ["Si", 0.8333, 0.5, 0.4534], ["Si", 0.0, 0.8333, 0.4534], ["Si", 0.0, 0.3333, 0.4534], ["C", 1.0, 0.5, 0.4391], ["C", 0.1667, 0.8333, 0.4391], ["C", 0.0, 0.0, 0.4391], ["C", 0.1667, 0.3333, 0.4391], ["C", 0.3333, 0.6667, 0.4391], ["C", 0.3333, 0.1667, 0.4391], ["C", 0.5, 0.5, 0.4391], ["C", 0.6667, 0.8333, 0.4391], ["C", 0.5, 1.0, 0.4391], ["C", 0.6667, 0.3333, 0.4391], ["C", 0.8333, 0.6667, 0.4391], ["C", 0.8333, 0.1667, 0.4391], ["Si", 1.0, 0.5, 0.3959], ["Si", 0.1667, 0.8333, 0.3959], ["Si", 0.0, 0.0, 0.3959], ["Si", 0.1667, 0.3333, 0.3959], ["Si", 0.3333, 0.6667, 0.3959], ["Si", 0.3333, 0.1667, 0.3959], ["Si", 0.5, 0.5, 0.3959], ["Si", 0.6667, 0.8333, 0.3959], ["Si", 0.5, 1.0, 0.3959], ["Si", 0.6667, 0.3333, 0.3959], ["Si", 0.8333, 0.6667, 0.3959], ["Si", 0.8333, 0.1667, 0.3959], ["C", 0.1667, 0.6667, 0.3815], ["C", 0.3333, 0.0, 0.3815], ["C", 0.1667, 0.1667, 0.3815], ["C", 0.3333, 0.5, 0.3815], ["C", 0.5, 0.8333, 0.3815], ["C", 0.5, 0.3333, 0.3815], ["C", 0.6667, 0.6667, 0.3815], ["C", 0.8333, 0.0, 0.3815], ["C", 0.6667, 0.1667, 0.3815], ["C", 0.8333, 0.5, 0.3815], ["C", 0.0, 0.8333, 0.3815], ["C", 0.0, 0.3333, 0.3815], ["H", 0.1667, 0.6667, 0.357], ["H", 0.3333, 0.0, 0.357], ["H", 0.1667, 0.1667, 0.357], ["H", 0.3333, 0.5, 0.357], ["H", 0.5, 0.8333, 0.357], ["H", 0.5, 0.3333, 0.357], ["H", 0.6667, 0.6667, 0.357], ["H", 0.8333, 0.0, 0.357], ["H", 0.6667, 0.1667, 0.357], ["H", 0.8333, 0.5, 0.357], ["H", 0.0, 0.8333, 0.357], ["H", 0.0, 0.3333, 0.357], ["Si", 0.0007, 0.5069, 0.0001], ["Si", 0.1652, 0.8408, 0.999], ["Si", 0.9985, 0.0074, 0.9996], ["Si", 0.1683, 0.3434, 0.001], ["Si", 0.333, 0.6763, 0.0004], ["Si", 0.3334, 0.174, 0.9986], ["Si", 0.5016, 0.5068, 0.9997], ["Si", 0.6654, 0.8393, 0.0006], ["Si", 0.5002, 0.0091, 0.9987], ["Si", 0.6662, 0.3395, 0.9987], ["Si", 0.834, 0.6737, 0.0007], ["Si", 0.8297, 0.171, 0.0012], ["C", 0.1658, 0.6739, 0.0146], ["C", 0.3331, 0.0074, 0.0134], ["C", 0.1676, 0.1741, 0.0135], ["C", 0.3356, 0.5078, 0.014], ["C", 0.4999, 0.8417, 0.014], ["C", 0.4997, 0.3385, 0.0135], ["C", 0.6658, 0.6716, 0.0144], ["C", 0.8326, 0.0047, 0.0148], ["C", 0.665, 0.1739, 0.0142], ["C", 0.8322, 0.5042, 0.0138], ["C", 0.9992, 0.8407, 0.0141], ["C", 0.0001, 0.3387, 0.0145], ["Si", 0.1664, 0.6682, 0.0574], ["Si", 0.3334, 0.0014, 0.0569], ["Si", 0.167, 0.1677, 0.0573], ["Si", 0.3339, 0.5013, 0.0575], ["Si", 0.4998, 0.8352, 0.0573], ["Si", 0.4999, 0.3337, 0.0571], ["Si", 0.6663, 0.6673, 0.0576], ["Si", 0.8333, 0.0004, 0.0577], ["Si", 0.666, 0.168, 0.0574], ["Si", 0.833, 0.5002, 0.0572], ["Si", 1.0, 0.8347, 0.0573], ["Si", 0.0002, 0.3343, 0.0576], ["C", 0.1667, 0.5, 0.0718], ["C", 0.3333, 0.8333, 0.0718], ["C", 0.1667, 1.0, 0.0718], ["C", 0.3333, 0.3333, 0.0718], ["C", 0.5, 0.6667, 0.0718], ["C", 0.5, 0.1667, 0.0718], ["C", 0.6667, 0.5, 0.0718], ["C", 0.8333, 0.8333, 0.0718], ["C", 0.6667, 1.0, 0.0718], ["C", 0.8333, 0.3333, 0.0718], ["C", 0.0, 0.6667, 0.0718], ["C", 0.0, 0.1667, 0.0718], ["Si", 0.1667, 0.5, 0.115], ["Si", 0.3333, 0.8333, 0.115], ["Si", 0.1667, 1.0, 0.115], ["Si", 0.3333, 0.3333, 0.115], ["Si", 0.5, 0.6667, 0.115], ["Si", 0.5, 0.1667, 0.115], ["Si", 0.6667, 0.5, 0.115], ["Si", 0.8333, 0.8333, 0.115], ["Si", 0.6667, 1.0, 0.115], ["Si", 0.8333, 0.3333, 0.115], ["Si", 0.0, 0.6667, 0.115], ["Si", 0.0, 0.1667, 0.115], ["C", 0.1667, 0.6667, 0.1294], ["C", 0.3333, 0.0, 0.1294], ["C", 0.1667, 0.1667, 0.1294], ["C", 0.3333, 0.5, 0.1294], ["C", 0.5, 0.8333, 0.1294], ["C", 0.5, 0.3333, 0.1294], ["C", 0.6667, 0.6667, 0.1294], ["C", 0.8333, 0.0, 0.1294], ["C", 0.6667, 0.1667, 0.1294], ["C", 0.8333, 0.5, 0.1294], ["C", 0.0, 0.8333, 0.1294], ["C", 0.0, 0.3333, 0.1294], ["Si", 0.1667, 0.6667, 0.1725], ["Si", 0.3333, 0.0, 0.1725], ["Si", 0.1667, 0.1667, 0.1725], ["Si", 0.3333, 0.5, 0.1725], ["Si", 0.5, 0.8333, 0.1725], ["Si", 0.5, 0.3333, 0.1725], ["Si", 0.6667, 0.6667, 0.1725], ["Si", 0.8333, 0.0, 0.1725], ["Si", 0.6667, 0.1667, 0.1725], ["Si", 0.8333, 0.5, 0.1725], ["Si", 0.0, 0.8333, 0.1725], ["Si", 0.0, 0.3333, 0.1725], ["C", 1.0, 0.5, 0.1868], ["C", 0.1667, 0.8333, 0.1868], ["C", 0.0, 0.0, 0.1868], ["C", 0.1667, 0.3333, 0.1868], ["C", 0.3333, 0.6667, 0.1868], ["C", 0.3333, 0.1667, 0.1868], ["C", 0.5, 0.5, 0.1868], ["C", 0.6667, 0.8333, 0.1868], ["C", 0.5, 1.0, 0.1868], ["C", 0.6667, 0.3333, 0.1868], ["C", 0.8333, 0.6667, 0.1868], ["C", 0.8333, 0.1667, 0.1868], ["Si", 1.0, 0.5, 0.23], ["Si", 0.1667, 0.8333, 0.23], ["Si", 0.0, 0.0, 0.23], ["Si", 0.1667, 0.3333, 0.23], ["Si", 0.3333, 0.6667, 0.23], ["Si", 0.3333, 0.1667, 0.23], ["Si", 0.5, 0.5, 0.23], ["Si", 0.6667, 0.8333, 0.23], ["Si", 0.5, 1.0, 0.23], ["Si", 0.6667, 0.3333, 0.23], ["Si", 0.8333, 0.6667, 0.23], ["Si", 0.8333, 0.1667, 0.23], ["C", 0.1667, 0.6667, 0.2444], ["C", 0.3333, 0.0, 0.2444], ["C", 0.1667, 0.1667, 0.2444], ["C", 0.3333, 0.5, 0.2444], ["C", 0.5, 0.8333, 0.2444], ["C", 0.5, 0.3333, 0.2444], ["C", 0.6667, 0.6667, 0.2444], ["C", 0.8333, 0.0, 0.2444], ["C", 0.6667, 0.1667, 0.2444], ["C", 0.8333, 0.5, 0.2444], ["C", 0.0, 0.8333, 0.2444], ["C", 0.0, 0.3333, 0.2444], ["H", 0.1667, 0.6667, 0.2689], ["H", 0.3333, 0.0, 0.2689], ["H", 0.1667, 0.1667, 0.2689], ["H", 0.3333, 0.5, 0.2689], ["H", 0.5, 0.8333, 0.2689], ["H", 0.5, 0.3333, 0.2689], ["H", 0.6667, 0.6667, 0.2689], ["H", 0.8333, 0.0, 0.2689], ["H", 0.6667, 0.1667, 0.2689], ["H", 0.8333, 0.5, 0.2689], ["H", 0.0, 0.8333, 0.2689], ["H", 0.0, 0.3333, 0.2689], ["O", 0.6103, 0.9057, 0.7814], ["O", 0.0101, 0.509, 0.963], ["Hf", 0.7158, 0.8184, 0.8125], ["Hf", 0.1476, 0.5585, 0.7578], ["O", 0.4869, 0.5648, 0.7251], ["Hf", 0.9735, 0.5083, 0.8753], ["O", 0.1734, 0.3557, 0.9621], ["Sc", 0.1792, 0.2596, 0.7522], ["O", 0.5748, 0.8398, 0.8389], ["O", 0.5077, 0.3694, 0.9076], ["O", 0.7476, 0.4835, 0.7764], ["Sc", 0.2953, 0.8194, 0.6946], ["O", 0.5149, 0.0641, 0.8272], ["O", 0.6741, 0.3526, 0.6626], ["O", 0.6319, 0.6671, 0.7792], ["O", 0.8246, 0.1672, 0.9644], ["O", 0.1542, 0.3375, 0.6643], ["O", 0.8795, 0.8992, 0.8457], ["O", 0.507, 0.0292, 0.9616], ["Hf", 0.4238, 0.8556, 0.8069], ["O", 0.1808, 0.4612, 0.722], ["O", 0.3291, 0.5263, 0.9109], ["O", 0.1248, 0.2038, 0.8372], ["O", 0.8402, 0.4228, 0.8381], ["O", 0.193, 0.0963, 0.7784], ["Hf", 0.8009, 0.5007, 0.6929], ["O", 0.8427, 0.1674, 0.8473], ["Hf", 0.1441, 0.8949, 0.7542], ["Hf", 0.3873, 0.1338, 0.806], ["Sc", 0.635, 0.052, 0.8623], ["O", 0.0052, 0.026, 0.9619], ["O", 0.09, 0.422, 0.8512], ["O", 0.8394, 0.6756, 0.6627], ["Hf", 0.699, 0.2889, 0.7495], ["O", 0.3158, 0.932, 0.783], ["O", 0.6227, 0.3828, 0.7206], ["O", 0.0418, 0.8722, 0.898], ["Hf", 0.2029, 0.0718, 0.6911], ["Sc", 0.2042, 0.8722, 0.8712], ["O", 0.3267, 0.024, 0.9066], ["O", 0.732, 0.8918, 0.7247], ["O", 0.2733, 0.267, 0.7122], ["Sc", 0.5472, 0.462, 0.8596], ["O", 0.0064, 0.9955, 0.6647], ["Hf", 0.1716, 0.5537, 0.9341], ["Hf", 0.6889, 0.8718, 0.92], ["O", 0.4597, 0.8293, 0.7163], ["O", 0.64, 0.1729, 0.8963], ["Hf", 0.8447, 0.8293, 0.6961], ["O", 0.4797, 0.9758, 0.6644], ["Hf", 0.0205, 0.2187, 0.8732], ["Sc", 0.1493, 0.9882, 0.9332], ["Sc", 0.8676, 0.7479, 0.8746], ["O", 0.0286, 0.9441, 0.7227], ["Sc", 0.0525, 0.0024, 0.8167], ["Hf", 0.3415, 0.4753, 0.6909], ["Hf", 0.8057, 0.06, 0.7558], ["O", 0.3054, 0.7765, 0.8453], ["Sc", 0.5271, 0.7456, 0.7476], ["O", 0.6811, 0.1162, 0.7277], ["Hf", 0.8791, 0.6044, 0.809], ["O", 0.3252, 0.6751, 0.9634], ["O", 0.006, 0.6924, 0.8523], ["O", 0.169, 0.6618, 0.8971], ["O", 0.9926, 0.8032, 0.7902], ["O", 0.5317, 0.8648, 0.8965], ["O", 0.7983, 0.2216, 0.7814], ["O", 0.2221, 0.0037, 0.8374], ["O", 0.1149, 0.364, 0.786], ["O", 0.8256, 0.6673, 0.9635], ["O", 0.2934, 0.9913, 0.7184], ["Hf", 0.9431, 0.3329, 0.8138], ["O", 0.6564, 0.3458, 0.9599], ["O", 0.6938, 0.6954, 0.9055], ["O", 0.0096, 0.3628, 0.9075], ["O", 0.4307, 0.3114, 0.8314], ["O", 0.8263, 0.1617, 0.6664], ["O", 0.8, 0.6578, 0.7194], ["O", 0.1603, 0.8538, 0.9624], ["O", 0.0167, 0.5376, 0.7931], ["O", 0.7214, 0.6223, 0.8368], ["O", 0.368, 0.3939, 0.7764], ["O", 0.8591, 0.0528, 0.904], ["O", 0.3399, 0.674, 0.7775], ["Hf", 0.3359, 0.3626, 0.9302], ["Sc", 0.6339, 0.9793, 0.6916], ["O", 0.9769, 0.489, 0.6661], ["O", 0.6879, 0.8429, 0.6652], ["O", 0.8239, 0.536, 0.8991], ["O", 0.5138, 0.2463, 0.7711], ["O", 0.3332, 0.1852, 0.9597], ["Sc", 0.9838, 0.324, 0.695], ["Hf", 0.5095, 0.1559, 0.9282], ["Hf", 0.6974, 0.5293, 0.9333], ["O", 0.1555, 0.2047, 0.9092], ["O", 0.8823, 0.9957, 0.791], ["O", 0.5047, 0.5003, 0.9614], ["O", 0.9794, 0.1883, 0.7314], ["O", 0.4931, 0.4984, 0.6622], ["Hf", 0.5637, 0.4739, 0.7564], ["O", 0.1438, 0.7184, 0.7349], ["O", 0.6626, 0.84, 0.9635], ["O", 0.3226, 0.6475, 0.6664], ["Sc", 0.3844, 0.6845, 0.8728], ["Sc", 0.9797, 0.1887, 0.9395], ["Sc", 0.2858, 0.3912, 0.8179], ["O", 0.8912, 0.4164, 0.7235], ["O", 0.3465, 0.1755, 0.66], ["O", 0.4155, 0.5366, 0.85], ["O", 0.1713, 0.8593, 0.6643]]}, "structure_after_r2scan": {"lattice_angstrom": [[9.228, 5.328, 0.0], [-9.228, 5.328, 0.0], [0.0, 0.0, 43.782]], "sites_fractional": [["Si", 0.9959, 0.4959, 0.6279], ["Si", 0.167, 0.8345, 0.6266], ["Si", 0.0014, 0.9973, 0.6263], ["Si", 0.1632, 0.3294, 0.6259], ["Si", 0.3309, 0.6587, 0.6281], ["Si", 0.3378, 0.1671, 0.6234], ["Si", 0.4996, 0.496, 0.6248], ["Si", 0.6701, 0.8297, 0.6268], ["Si", 0.4953, 0.9927, 0.6268], ["Si", 0.666, 0.3323, 0.6257], ["Si", 0.8344, 0.6643, 0.6246], ["Si", 0.8305, 0.1623, 0.6279], ["C", 0.1655, 0.6643, 0.6139], ["C", 0.3334, 0.9968, 0.611], ["C", 0.1661, 0.1647, 0.6117], ["C", 0.3308, 0.4957, 0.6117], ["C", 0.4997, 0.8272, 0.6131], ["C", 0.5022, 0.333, 0.6101], ["C", 0.6672, 0.6643, 0.6116], ["C", 0.8345, 0.9986, 0.6126], ["C", 0.6641, 0.162, 0.6131], ["C", 0.8341, 0.4983, 0.6113], ["C", 0.0005, 0.832, 0.6115], ["C", 0.9966, 0.3301, 0.6128], ["Si", 0.1663, 0.6661, 0.5695], ["Si", 0.3335, 0.999, 0.5683], ["Si", 0.166, 0.1663, 0.5685], ["Si", 0.3326, 0.4993, 0.5686], ["Si", 0.4998, 0.8318, 0.5693], ["Si", 0.5007, 0.3335, 0.5679], ["Si", 0.6667, 0.6664, 0.5684], ["Si", 0.8336, 1.0, 0.569], ["Si", 0.666, 0.1655, 0.5692], ["Si", 0.8338, 0.4998, 0.5685], ["Si", 0.0004, 0.8333, 0.5684], ["Si", 0.9989, 0.3327, 0.5691], ["C", 0.1667, 0.5, 0.5542], ["C", 0.3333, 0.8333, 0.5542], ["C", 0.1667, 1.0, 0.5542], ["C", 0.3333, 0.3333, 0.5542], ["C", 0.5, 0.6667, 0.5542], ["C", 0.5, 0.1667, 0.5542], ["C", 0.6667, 0.5, 0.5542], ["C", 0.8333, 0.8333, 0.5542], ["C", 0.6667, 1.0, 0.5542], ["C", 0.8333, 0.3333, 0.5542], ["C", 0.0, 0.6667, 0.5542], ["C", 0.0, 0.1667, 0.5542], ["Si", 0.1667, 0.5, 0.5109], ["Si", 0.3333, 0.8333, 0.5109], ["Si", 0.1667, 1.0, 0.5109], ["Si", 0.3333, 0.3333, 0.5109], ["Si", 0.5, 0.6667, 0.5109], ["Si", 0.5, 0.1667, 0.5109], ["Si", 0.6667, 0.5, 0.5109], ["Si", 0.8333, 0.8333, 0.5109], ["Si", 0.6667, 1.0, 0.5109], ["Si", 0.8333, 0.3333, 0.5109], ["Si", 0.0, 0.6667, 0.5109], ["Si", 0.0, 0.1667, 0.5109], ["C", 0.1667, 0.6667, 0.4965], ["C", 0.3333, 0.0, 0.4965], ["C", 0.1667, 0.1667, 0.4965], ["C", 0.3333, 0.5, 0.4965], ["C", 0.5, 0.8333, 0.4965], ["C", 0.5, 0.3333, 0.4965], ["C", 0.6667, 0.6667, 0.4965], ["C", 0.8333, 0.0, 0.4965], ["C", 0.6667, 0.1667, 0.4965], ["C", 0.8333, 0.5, 0.4965], ["C", 0.0, 0.8333, 0.4965], ["C", 0.0, 0.3333, 0.4965], ["Si", 0.1667, 0.6667, 0.4534], ["Si", 0.3333, 0.0, 0.4534], ["Si", 0.1667, 0.1667, 0.4534], ["Si", 0.3333, 0.5, 0.4534], ["Si", 0.5, 0.8333, 0.4534], ["Si", 0.5, 0.3333, 0.4534], ["Si", 0.6667, 0.6667, 0.4534], ["Si", 0.8333, 0.0, 0.4534], ["Si", 0.6667, 0.1667, 0.4534], ["Si", 0.8333, 0.5, 0.4534], ["Si", 0.0, 0.8333, 0.4534], ["Si", 0.0, 0.3333, 0.4534], ["C", 1.0, 0.5, 0.4391], ["C", 0.1667, 0.8333, 0.4391], ["C", 0.0, 0.0, 0.4391], ["C", 0.1667, 0.3333, 0.4391], ["C", 0.3333, 0.6667, 0.4391], ["C", 0.3333, 0.1667, 0.4391], ["C", 0.5, 0.5, 0.4391], ["C", 0.6667, 0.8333, 0.4391], ["C", 0.5, 1.0, 0.4391], ["C", 0.6667, 0.3333, 0.4391], ["C", 0.8333, 0.6667, 0.4391], ["C", 0.8333, 0.1667, 0.4391], ["Si", 1.0, 0.5, 0.3959], ["Si", 0.1667, 0.8333, 0.3959], ["Si", 0.0, 0.0, 0.3959], ["Si", 0.1667, 0.3333, 0.3959], ["Si", 0.3333, 0.6667, 0.3959], ["Si", 0.3333, 0.1667, 0.3959], ["Si", 0.5, 0.5, 0.3959], ["Si", 0.6667, 0.8333, 0.3959], ["Si", 0.5, 1.0, 0.3959], ["Si", 0.6667, 0.3333, 0.3959], ["Si", 0.8333, 0.6667, 0.3959], ["Si", 0.8333, 0.1667, 0.3959], ["C", 0.1667, 0.6667, 0.3815], ["C", 0.3333, 0.0, 0.3815], ["C", 0.1667, 0.1667, 0.3815], ["C", 0.3333, 0.5, 0.3815], ["C", 0.5, 0.8333, 0.3815], ["C", 0.5, 0.3333, 0.3815], ["C", 0.6667, 0.6667, 0.3815], ["C", 0.8333, 0.0, 0.3815], ["C", 0.6667, 0.1667, 0.3815], ["C", 0.8333, 0.5, 0.3815], ["C", 0.0, 0.8333, 0.3815], ["C", 0.0, 0.3333, 0.3815], ["H", 0.1667, 0.6667, 0.357], ["H", 0.3333, 0.0, 0.357], ["H", 0.1667, 0.1667, 0.357], ["H", 0.3333, 0.5, 0.357], ["H", 0.5, 0.8333, 0.357], ["H", 0.5, 0.3333, 0.357], ["H", 0.6667, 0.6667, 0.357], ["H", 0.8333, 0.0, 0.357], ["H", 0.6667, 0.1667, 0.357], ["H", 0.8333, 0.5, 0.357], ["H", 0.0, 0.8333, 0.357], ["H", 0.0, 0.3333, 0.357], ["Si", 0.001, 0.5024, 0.9999], ["Si", 0.1655, 0.8356, 0.9991], ["Si", 0.9986, 0.0019, 0.9997], ["Si", 0.1677, 0.3378, 0.0008], ["Si", 0.3334, 0.6712, 0.0001], ["Si", 0.3333, 0.1683, 0.9988], ["Si", 0.5019, 0.5018, 0.9995], ["Si", 0.6659, 0.8351, 0.0005], ["Si", 0.5002, 0.0035, 0.9989], ["Si", 0.6662, 0.3339, 0.9989], ["Si", 0.8339, 0.669, 0.0004], ["Si", 0.8303, 0.167, 0.001], ["C", 0.1663, 0.6696, 0.0144], ["C", 0.3332, 0.0026, 0.0134], ["C", 0.1675, 0.1695, 0.0134], ["C", 0.3356, 0.5032, 0.0137], ["C", 0.5, 0.8369, 0.0138], ["C", 0.4998, 0.3341, 0.0134], ["C", 0.6661, 0.6677, 0.0141], ["C", 0.8328, 0.0009, 0.0146], ["C", 0.6654, 0.1692, 0.0142], ["C", 0.8327, 0.5003, 0.0136], ["C", 0.9992, 0.8358, 0.014], ["C", 0.0002, 0.3348, 0.0144], ["Si", 0.1665, 0.6674, 0.0573], ["Si", 0.3334, 0.0005, 0.0569], ["Si", 0.1669, 0.1669, 0.0572], ["Si", 0.3339, 0.5005, 0.0573], ["Si", 0.4998, 0.8342, 0.0572], ["Si", 0.4999, 0.333, 0.0571], ["Si", 0.6663, 0.6666, 0.0574], ["Si", 0.8333, 0.9997, 0.0575], ["Si", 0.6661, 0.1672, 0.0573], ["Si", 0.8331, 0.4996, 0.0571], ["Si", 0.9997, 0.8337, 0.0572], ["Si", 0.0002, 0.3336, 0.0575], ["C", 0.1667, 0.5, 0.0718], ["C", 0.3333, 0.8333, 0.0718], ["C", 0.1667, 1.0, 0.0718], ["C", 0.3333, 0.3333, 0.0718], ["C", 0.5, 0.6667, 0.0718], ["C", 0.5, 0.1667, 0.0718], ["C", 0.6667, 0.5, 0.0718], ["C", 0.8333, 0.8333, 0.0718], ["C", 0.6667, 1.0, 0.0718], ["C", 0.8333, 0.3333, 0.0718], ["C", 0.0, 0.6667, 0.0718], ["C", 0.0, 0.1667, 0.0718], ["Si", 0.1667, 0.5, 0.115], ["Si", 0.3333, 0.8333, 0.115], ["Si", 0.1667, 1.0, 0.115], ["Si", 0.3333, 0.3333, 0.115], ["Si", 0.5, 0.6667, 0.115], ["Si", 0.5, 0.1667, 0.115], ["Si", 0.6667, 0.5, 0.115], ["Si", 0.8333, 0.8333, 0.115], ["Si", 0.6667, 1.0, 0.115], ["Si", 0.8333, 0.3333, 0.115], ["Si", 0.0, 0.6667, 0.115], ["Si", 0.0, 0.1667, 0.115], ["C", 0.1667, 0.6667, 0.1294], ["C", 0.3333, 0.0, 0.1294], ["C", 0.1667, 0.1667, 0.1294], ["C", 0.3333, 0.5, 0.1294], ["C", 0.5, 0.8333, 0.1294], ["C", 0.5, 0.3333, 0.1294], ["C", 0.6667, 0.6667, 0.1294], ["C", 0.8333, 0.0, 0.1294], ["C", 0.6667, 0.1667, 0.1294], ["C", 0.8333, 0.5, 0.1294], ["C", 0.0, 0.8333, 0.1294], ["C", 0.0, 0.3333, 0.1294], ["Si", 0.1667, 0.6667, 0.1725], ["Si", 0.3333, 0.0, 0.1725], ["Si", 0.1667, 0.1667, 0.1725], ["Si", 0.3333, 0.5, 0.1725], ["Si", 0.5, 0.8333, 0.1725], ["Si", 0.5, 0.3333, 0.1725], ["Si", 0.6667, 0.6667, 0.1725], ["Si", 0.8333, 0.0, 0.1725], ["Si", 0.6667, 0.1667, 0.1725], ["Si", 0.8333, 0.5, 0.1725], ["Si", 0.0, 0.8333, 0.1725], ["Si", 0.0, 0.3333, 0.1725], ["C", 1.0, 0.5, 0.1868], ["C", 0.1667, 0.8333, 0.1868], ["C", 0.0, 0.0, 0.1868], ["C", 0.1667, 0.3333, 0.1868], ["C", 0.3333, 0.6667, 0.1868], ["C", 0.3333, 0.1667, 0.1868], ["C", 0.5, 0.5, 0.1868], ["C", 0.6667, 0.8333, 0.1868], ["C", 0.5, 1.0, 0.1868], ["C", 0.6667, 0.3333, 0.1868], ["C", 0.8333, 0.6667, 0.1868], ["C", 0.8333, 0.1667, 0.1868], ["Si", 1.0, 0.5, 0.23], ["Si", 0.1667, 0.8333, 0.23], ["Si", 0.0, 0.0, 0.23], ["Si", 0.1667, 0.3333, 0.23], ["Si", 0.3333, 0.6667, 0.23], ["Si", 0.3333, 0.1667, 0.23], ["Si", 0.5, 0.5, 0.23], ["Si", 0.6667, 0.8333, 0.23], ["Si", 0.5, 1.0, 0.23], ["Si", 0.6667, 0.3333, 0.23], ["Si", 0.8333, 0.6667, 0.23], ["Si", 0.8333, 0.1667, 0.23], ["C", 0.1667, 0.6667, 0.2444], ["C", 0.3333, 0.0, 0.2444], ["C", 0.1667, 0.1667, 0.2444], ["C", 0.3333, 0.5, 0.2444], ["C", 0.5, 0.8333, 0.2444], ["C", 0.5, 0.3333, 0.2444], ["C", 0.6667, 0.6667, 0.2444], ["C", 0.8333, 0.0, 0.2444], ["C", 0.6667, 0.1667, 0.2444], ["C", 0.8333, 0.5, 0.2444], ["C", 0.0, 0.8333, 0.2444], ["C", 0.0, 0.3333, 0.2444], ["H", 0.1667, 0.6667, 0.2689], ["H", 0.3333, 0.0, 0.2689], ["H", 0.1667, 0.1667, 0.2689], ["H", 0.3333, 0.5, 0.2689], ["H", 0.5, 0.8333, 0.2689], ["H", 0.5, 0.3333, 0.2689], ["H", 0.6667, 0.6667, 0.2689], ["H", 0.8333, 0.0, 0.2689], ["H", 0.6667, 0.1667, 0.2689], ["H", 0.8333, 0.5, 0.2689], ["H", 0.0, 0.8333, 0.2689], ["H", 0.0, 0.3333, 0.2689], ["O", 0.6157, 0.8895, 0.7812], ["O", 0.0101, 0.5016, 0.9627], ["Hf", 0.7216, 0.8025, 0.812], ["Hf", 0.1515, 0.5417, 0.7581], ["O", 0.4887, 0.548, 0.7253], ["Hf", 0.9738, 0.4895, 0.8758], ["O", 0.172, 0.3461, 0.9616], ["Sc", 0.1799, 0.2368, 0.7527], ["O", 0.579, 0.8204, 0.8385], ["O", 0.5082, 0.3537, 0.9078], ["O", 0.7511, 0.4673, 0.7765], ["Sc", 0.2959, 0.8026, 0.6944], ["O", 0.5211, 0.0457, 0.8271], ["O", 0.6737, 0.3465, 0.6624], ["O", 0.6359, 0.6513, 0.7789], ["O", 0.8272, 0.1635, 0.9641], ["O", 0.1559, 0.3305, 0.664], ["O", 0.8847, 0.8804, 0.8452], ["O", 0.5057, 0.0186, 0.9617], ["Hf", 0.4289, 0.8373, 0.8069], ["O", 0.1822, 0.4511, 0.7213], ["O", 0.329, 0.5108, 0.9107], ["O", 0.1282, 0.1851, 0.8372], ["O", 0.8433, 0.4042, 0.8383], ["O", 0.1986, 0.078, 0.7786], ["Hf", 0.8032, 0.4901, 0.6926], ["O", 0.8462, 0.1469, 0.8471], ["Hf", 0.1499, 0.8788, 0.754], ["Hf", 0.3935, 0.1143, 0.8063], ["Sc", 0.6389, 0.031, 0.8627], ["O", 0.005, 0.0159, 0.9618], ["O", 0.0924, 0.403, 0.8514], ["O", 0.8407, 0.6675, 0.6625], ["Hf", 0.7028, 0.274, 0.7495], ["O", 0.3219, 0.9142, 0.7827], ["O", 0.6271, 0.3703, 0.7209], ["O", 0.0447, 0.857, 0.8979], ["Hf", 0.2061, 0.057, 0.6909], ["Sc", 0.2085, 0.8543, 0.8719], ["O", 0.3282, 0.011, 0.9069], ["O", 0.7345, 0.8787, 0.7243], ["O", 0.2735, 0.2539, 0.7122], ["Sc", 0.5511, 0.444, 0.8597], ["O", 0.0091, 0.9891, 0.6646], ["Hf", 0.1724, 0.5397, 0.9349], ["Hf", 0.6889, 0.8531, 0.92], ["O", 0.4622, 0.8126, 0.7155], ["O", 0.6394, 0.1536, 0.8962], ["Hf", 0.8486, 0.8193, 0.6957], ["O", 0.4824, 0.9687, 0.6643], ["Hf", 0.0242, 0.2006, 0.8733], ["Sc", 0.1501, 0.9769, 0.9332], ["Sc", 0.8712, 0.7296, 0.8747], ["O", 0.0336, 0.9299, 0.7226], ["Sc", 0.0575, 0.9831, 0.8167], ["Hf", 0.3425, 0.4613, 0.6911], ["Hf", 0.8093, 0.0451, 0.7557], ["O", 0.3083, 0.7568, 0.8451], ["Sc", 0.5314, 0.7308, 0.7471], ["O", 0.6827, 0.1002, 0.728], ["Hf", 0.8828, 0.5863, 0.8092], ["O", 0.3264, 0.6665, 0.963], ["O", 0.0096, 0.6744, 0.8525], ["O", 0.1699, 0.6446, 0.897], ["O", 0.9978, 0.7844, 0.7902], ["O", 0.5331, 0.8457, 0.896], ["O", 0.8034, 0.2067, 0.7812], ["O", 0.227, 0.9837, 0.8373], ["O", 0.1178, 0.3457, 0.786], ["O", 0.825, 0.66, 0.963], ["O", 0.2974, 0.9766, 0.7183], ["Hf", 0.9465, 0.3151, 0.814], ["O", 0.6572, 0.3353, 0.9601], ["O", 0.6937, 0.6782, 0.9051], ["O", 0.0093, 0.3459, 0.9074], ["O", 0.4355, 0.2941, 0.8311], ["O", 0.8264, 0.155, 0.6661], ["O", 0.8046, 0.6476, 0.7191], ["O", 0.161, 0.8443, 0.9624], ["O", 0.0185, 0.5182, 0.793], ["O", 0.7246, 0.6043, 0.8365], ["O", 0.3689, 0.3749, 0.7762], ["O", 0.8578, 0.0331, 0.9038], ["O", 0.3444, 0.6577, 0.7773], ["Hf", 0.3373, 0.349, 0.9307], ["Sc", 0.6357, 0.9684, 0.6912], ["O", 0.9781, 0.4824, 0.6659], ["O", 0.6909, 0.8361, 0.6647], ["O", 0.8227, 0.5175, 0.899], ["O", 0.5171, 0.2292, 0.7711], ["O", 0.3326, 0.1752, 0.9597], ["Sc", 0.9865, 0.3132, 0.6948], ["Hf", 0.5111, 0.1439, 0.9281], ["Hf", 0.6989, 0.5163, 0.9338], ["O", 0.1571, 0.189, 0.9095], ["O", 0.8891, 0.979, 0.7901], ["O", 0.5057, 0.4918, 0.9611], ["O", 0.9818, 0.1746, 0.731], ["O", 0.4935, 0.4933, 0.6618], ["Hf", 0.5661, 0.4568, 0.7567], ["O", 0.148, 0.7022, 0.7351], ["O", 0.665, 0.8337, 0.9633], ["O", 0.3209, 0.64, 0.666], ["Sc", 0.384, 0.6628, 0.873], ["Sc", 0.9771, 0.1748, 0.9392], ["Sc", 0.2897, 0.3722, 0.8179], ["O", 0.8918, 0.4012, 0.723], ["O", 0.3456, 0.1703, 0.66], ["O", 0.4187, 0.5175, 0.85], ["O", 0.1747, 0.8527, 0.6643]]}, "definitions": "The barrier for holes is the channel's valence edge less the insulator's, and that for electrons is the insulator's conduction edge less the channel's. By our own rule, the glass's valence edge passes over one filled level for every 20 anions, which in oxides usually puts it 0.2 to 0.7 eV under the highest, and with nitrogen can put it further. Its conduction edge passes over up to as many empty levels that are spread over fewer than ten atoms.", "run_times": ["r²SCAN and HSE06 on the channel's crystal (8 atoms): 8 s on 16 vCPUs (Intel Xeon).", "melt, quench and vibrations of the glass with PET-MAD, 6 runs (98 atoms): 1,134 to 1,281 s each on 4 vCPUs (Intel Xeon).", "r²SCAN relaxation of the glass in the DFT code, 6 runs (98 atoms): 154 to 332 s each on 16 vCPUs (AMD EPYC, Intel Xeon).", "levels of the glass in the DFT code, once with HSE06 and twice with dielectric-dependent PBE0, 6 runs (98 atoms): 350 to 711 s each on 16 vCPUs (AMD EPYC, Intel Xeon).", "melt and quench of the insulator on the channel with PET-MAD, 10 runs (278 atoms): 705 to 1,762 s each on 16 vCPUs (AMD EPYC, Intel Xeon).", "r²SCAN relaxation of the stack in the DFT code, 10 runs (374 atoms): 239 to 683 s each on 16 vCPUs (Intel Xeon)."]}